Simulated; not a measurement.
{"formula": "C18H26CuN4O8S2", "space_group": "P-1", "property": "effective masses", "method": {"name": "r²SCAN+rVV10 without spin–orbit coupling or phonons, as the bare bands' conductivity masses, averaged over each edge's carriers at 300 K", "program": "The DFT code and BoltzTraP2 26.3.1", "known_error": "We have no test on magnets or on bands as narrow as its electrons' and holes', whose masses depend strongly on the functional, and whose real carriers often hop as small polarons."}, "notes": ["A carrier's mass is the harmonic mean over directions.", "The distance to the next band is the least at one k-point, among the states within 0.1 eV of the edge.", "A density-of-states mass is that of one band with both spins which would hold as many carriers.", "The moments are held in their order, which a real crystal may have lost at 300 K. Another order, even of nearly the same energy, can halve or double a heavy mass.", "Values are capped at 50 mₑ. A heavier mass is only rough, and the interpolation's noise can make it far too light.", "Coordinates of k are in the reciprocal axes of the conventional cell.", "The remaining notes are on the crystal's structure and ground state.", "r²SCAN binds monovalent Cu in oxides too weakly against divalent Cu and the metal, by about 0.1 eV for each Cu atom in our test against measurement. So it makes Cu₂O unstable against CuO and Cu, though the real one is stable.", "Without a U, the gap in r²SCAN+rVV10 of a compound with moments on an open d shell can be several times too narrow.", "r²SCAN+rVV10 can choose the wrong magnetic order, or give one to a crystal that really has none."], "caution": "Some of these results are doubtful; see the notes after them.", "structure": {"cell": {"a": 6.855, "b": 8.364, "c": 9.419, "alpha": 86.9, "beta": 77.57, "gamma": 83.95}, "sites": [["N", "2i", 0.0182, 0.7746, 0.6172], ["N", "2i", 0.2832, 0.8876, 0.9793], ["H", "2i", -0.0223, 0.4725, 0.3367], ["H", "2i", 0.0465, 0.7824, 0.3914], ["H", "2i", 0.1186, 0.9775, 0.6751], ["H", "2i", 0.1663, 0.3863, 0.4309], ["H", "2i", 0.1721, 0.6243, 0.1257], ["H", "2i", 0.1932, 0.3531, 0.2431], ["H", "2i", 0.1938, 0.3523, 0.0243], ["H", "2i", 0.2161, 0.8949, 0.4558], ["H", "2i", 0.2561, 0.6835, 0.4551], ["H", "2i", 0.3158, 0.886, 0.0803], ["H", "2i", 0.3705, 0.966, 0.913], ["H", "2i", 0.4643, 0.8052, 0.7077], ["H", "2i", 0.483, 0.5374, 0.6073], ["Cu", "1a", 0, 0, 0], ["C", "2i", 0.0259, 0.8793, 0.7152], ["C", "2i", 0.0864, 0.3686, 0.3456], ["C", "2i", 0.1406, 0.7852, 0.471], ["C", "2i", 0.2441, 0.6023, 0.0134], ["C", "2i", 0.2558, 0.4516, 0.957], ["C", "2i", 0.3154, 0.7308, 0.9232], ["C", "2i", 0.3399, 0.4283, 0.8103], ["C", "2i", 0.4054, 0.7062, 0.7777], ["C", "2i", 0.4169, 0.5546, 0.7212], ["O", "2i", 0.0656, 0.1285, 0.1543], ["O", "2i", 0.1378, 0.1858, 0.8091], ["O", "2i", 0.3648, 0.259, 0.5828], ["O", "2i", 0.4978, 0.1294, 0.7857], ["S", "2i", 0.3362, 0.2368, 0.7399]], "relaxed_in": "r²SCAN+rVV10", "starting_structure": "a measured one from the Crystallography Open Database"}, "values": {"electron_mass_mₑ": 35, "electron_masses_by_direction_mₑ": {"along b": 14, "at 8° from a": "over 50", "at 4° from the normal to the ab plane": "over 50"}, "electron_density_of_states_mass_mₑ": 9.7, "effective_density_of_conduction_states_at_300_K_per_cm3": 7.6e+20, "conduction_bottom_at": "zone-boundary point k = (0, 0, 0.5)", "distance_to_the_next_conduction_band_of_its_spin_eV": 2.05, "distance_to_the_conduction_bottom_of_the_other_spin_eV": 2.07, "hole_mass_mₑ": 3.0, "hole_masses_by_direction_mₑ": {"at 14° from [1−10]": 1.3, "at 22° from a": 4.9, "normal to the ab plane": "over 50"}, "hole_density_of_states_mass_mₑ": 2.7, "effective_density_of_valence_states_at_300_K_per_cm3": 1.1e+20, "valence_top_at": "zone-boundary point k = (0.5, 0.5, 0.5)", "distance_to_the_next_valence_band_of_its_spin_eV": 0.6, "distance_to_the_valence_top_of_the_other_spin_eV": 0.24}, "ground_state": {"method": "r²SCAN+rVV10", "program": "dft", "energy_above_hull_meV_per_atom": 191, "magnetic_order": "ferromagnetic", "kind_of_order_is_decided_in_this_method": false}, "notes_on_the_results": {"notes": ["Electrons, whose edge lies at the zone-boundary point k = (0, 0, 0.5): 13.6 mₑ along b, 110 at 8° from a and 370 at 4° from the normal to the ab plane, with a harmonic mean of 35.2. Their density-of-states mass, that of one band with both spins which would hold as many carriers as all their valleys do, is 9.69 mₑ. At the edge's own wavevector, the next band of its spin lies 2.22 eV higher. Among the states within 0.1 eV of the edge, that vertical distance falls to about 2.05 eV. The other spin's edge lies about 2.07 eV higher.", "Holes, whose edge lies at the zone-boundary point k = (0.5, 0.5, 0.5): 1.28 mₑ at 14° from [1−10], 4.94 at 22° from a and 350 normal to the ab plane, with a harmonic mean of 3.03. Their density-of-states mass, that of one band with both spins which would hold as many carriers as all their valleys do, is 2.71 mₑ. At the edge's own wavevector, the next band of its spin lies 0.79 eV lower. Among the states within 0.1 eV of the edge, that vertical distance falls to about 0.60 eV. The other spin's edge lies about 0.24 eV lower.", "The gap of these bands, 1.38 eV, is well under HSE06's, 3.03, but HSE06 can overstate the gaps of such compounds, so either may be the nearer.", "The remaining notes are on the crystal's structure and ground state.", "Its volume ends 6% smaller than in the measured structure from which it began. The calculation leaves out thermal and zero-point expansion.", "The magnetic order is undecided, since the lowest states are too close to rank with confidence.", "The gap depends on the order: in r²SCAN+rVV10 and on the same k-points, another state, with opposed spins and no net moment, has a gap that is 0.08 eV wider."]}, "run_times": {"this_property": ["r²SCAN+rVV10 single point with band energies, 5 runs (59 atoms, 96 k-points, spin-polarised): from 61 s (bands at 58 k-points) to 2.8 min (bands at 320 k-points) on 16 vCPUs (AMD EPYC), summing to 10 min.", "BoltzTraP2, band interpolation and Boltzmann transport (59 atoms, 4 bands, 573 irreducible k-points): 4 s on 4 vCPUs (Intel Xeon).", "Together these used 2.7 vCPU-hours."]}}